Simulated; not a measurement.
{"series": "Core levels after adsorption of TaCl5 on the bare (100) faces of group IV", "what_changes": "the crystal", "about": "These values are gathered from the members' own records, and the series may have further members that aren't given here. A pair of members is compared in the methods that have both. The methods disagree on it if two put it in opposite orders, each by more than any stated margin, and it's otherwise too close to tell if one is within that margin. Signs are counted likewise. A percentage is null where the mean size is within the margin. Agreement between methods doesn't show that they're right.", "quantities": [{"quantity": "Ta 4f7/2 binding energy from the clean face's vacuum level, in eV", "methods_and_checks": ["Plane-wave PAW DFT in VASP 6.6.1, as the difference of total energies with and without a core hole, corrected on a surface for the hole's periodic images. Each functional takes the same structure, which r²SCAN+rVV10 in our DFT code relaxed, mostly from a learned potential's proposal. Each element's binding energies are tied to one measured line, so the functionals' agreement on their size shows little, and it's their changes between members that test them. The runs have a frozen core, and on our test molecules r²SCAN's 2p shifts of Al, Si, P and S were on average 6 to 7% larger than all-electron PySCF's, by up to 0.6 eV, and some metals' were off by as large a share or more. A small shift whose initial- and final-state parts nearly cancel can be off by a larger one. A member with unlike atoms of an element gives the sort that its note names. Unless the quantity names an element, that atom can be of another element from one member to the next, as the one that binds comes first. Outside metals each face has its own zero, its vacuum level, so a change of binding energy between faces includes that of their potentials, and spectra wouldn't show it as it stands. Members can differ in their site and coverage, and their own records have the known errors."], "members": [{"member": "bare Si(100), with buckled dimers (p(2×2))", "note": "4f7/2 of Ta in TaCl5, bonded to 5 Cl, and to Si of the surface; its own record has a doubt; its sort is unchecked against measurements. Its energy was slow to settle, probably as electrons drifted into a level that the hole pulls down, so every functional's value may include some or all of that transfer.", "r²SCAN": 30.66, "HSE06": 30.68, "PBEsol": 30.17}, {"member": "bare Si₀.₅Ge₀.₅(100), with buckled dimers (p(2×2))", "note": "4f7/2 of Ta in TaCl5, bonded to 5 Cl, and to Ge of the surface; its own record has a doubt; its sort is unchecked against measurements. Its energy was slow to settle, probably as electrons drifted into a level that the hole pulls down, so every functional's value may include some or all of that transfer.", "r²SCAN": 30.76, "HSE06": 30.77, "PBEsol": 30.25}, {"member": "bare Ge(100), with buckled dimers (p(2×2))", "note": "4f7/2 of Ta in TaCl5, bonded to 5 Cl, and to Ge of the surface; its own record has a doubt; its sort is unchecked against measurements. Its energy was slow to settle, probably as electrons drifted into a level that the hole pulls down, so every functional's value may include some or all of that transfer.", "r²SCAN": 30.63, "HSE06": 30.61, "PBEsol": 30.11}], "agreement": {"margin": 0.1, "all methods": {"on_each_member's_sign": {"agree": 3, "disagree": 0}, "on_each_pair's_order": {"agree": 1, "disagree": 0, "too_close_to_tell": 2}}, "HSE06 against r²SCAN": {"on_each_member's_sign": {"agree": 3, "disagree": 0}, "on_each_pair's_order": {"agree": 1, "disagree": 0, "too_close_to_tell": 2}, "mean_difference": 0.00333, "mean_absolute_difference_as_percent_of_the_mean_size": 0.1, "mean_absolute_difference_in_changes_between_members_as_percent_of_their_mean_size": null}, "PBEsol against r²SCAN": {"on_each_member's_sign": {"agree": 3, "disagree": 0}, "on_each_pair's_order": {"agree": 1, "disagree": 0, "too_close_to_tell": 2}, "mean_difference": -0.507, "mean_absolute_difference_as_percent_of_the_mean_size": 1.7, "mean_absolute_difference_in_changes_between_members_as_percent_of_their_mean_size": null}}}, {"quantity": "shift from free TaCl5's Ta bonded to 5 Cl, in eV", "methods_and_checks": ["Plane-wave PAW DFT in VASP 6.6.1, as the difference of total energies with and without a core hole, corrected on a surface for the hole's periodic images. Each functional takes the same structure, which r²SCAN+rVV10 in our DFT code relaxed, mostly from a learned potential's proposal. Each element's binding energies are tied to one measured line, so the functionals' agreement on their size shows little, and it's their changes between members that test them. The runs have a frozen core, and on our test molecules r²SCAN's 2p shifts of Al, Si, P and S were on average 6 to 7% larger than all-electron PySCF's, by up to 0.6 eV, and some metals' were off by as large a share or more. A small shift whose initial- and final-state parts nearly cancel can be off by a larger one. A member with unlike atoms of an element gives the sort that its note names. Unless the quantity names an element, that atom can be of another element from one member to the next, as the one that binds comes first. Outside metals each face has its own zero, its vacuum level, so a change of binding energy between faces includes that of their potentials, and spectra wouldn't show it as it stands. Members can differ in their site and coverage, and their own records have the known errors."], "members": [{"member": "bare Si(100), with buckled dimers (p(2×2))", "note": "4f7/2 of Ta in TaCl5, bonded to 5 Cl, and to Si of the surface; counted from free TaCl5's Ta bonded to 5 Cl; its own record has a doubt; its sort is unchecked against measurements. Its energy was slow to settle, probably as electrons drifted into a level that the hole pulls down, so every functional's value may include some or all of that transfer.", "r²SCAN": -3.18, "HSE06": -3.16, "PBEsol": -3.08}, {"member": "bare Si₀.₅Ge₀.₅(100), with buckled dimers (p(2×2))", "note": "4f7/2 of Ta in TaCl5, bonded to 5 Cl, and to Ge of the surface; counted from free TaCl5's Ta bonded to 5 Cl; its own record has a doubt; its sort is unchecked against measurements. Its energy was slow to settle, probably as electrons drifted into a level that the hole pulls down, so every functional's value may include some or all of that transfer.", "r²SCAN": -3.08, "HSE06": -3.07, "PBEsol": -3.0}, {"member": "bare Ge(100), with buckled dimers (p(2×2))", "note": "4f7/2 of Ta in TaCl5, bonded to 5 Cl, and to Ge of the surface; counted from free TaCl5's Ta bonded to 5 Cl; its own record has a doubt; its sort is unchecked against measurements. Its energy was slow to settle, probably as electrons drifted into a level that the hole pulls down, so every functional's value may include some or all of that transfer.", "r²SCAN": -3.22, "HSE06": -3.23, "PBEsol": -3.14}], "agreement": {"margin": 0.1, "all methods": {"on_each_member's_sign": {"agree": 3, "disagree": 0}, "on_each_pair's_order": {"agree": 1, "disagree": 0, "too_close_to_tell": 2}}, "HSE06 against r²SCAN": {"on_each_member's_sign": {"agree": 3, "disagree": 0}, "on_each_pair's_order": {"agree": 1, "disagree": 0, "too_close_to_tell": 2}, "mean_difference": 0.00667, "mean_absolute_difference_as_percent_of_the_mean_size": 0.4, "mean_absolute_difference_in_changes_between_members_as_percent_of_their_mean_size": null}, "PBEsol against r²SCAN": {"on_each_member's_sign": {"agree": 3, "disagree": 0}, "on_each_pair's_order": {"agree": 1, "disagree": 0, "too_close_to_tell": 2}, "mean_difference": 0.0867, "mean_absolute_difference_as_percent_of_the_mean_size": 2.7, "mean_absolute_difference_in_changes_between_members_as_percent_of_their_mean_size": null}}}, {"quantity": "Cl 2p3/2 binding energy from the clean face's vacuum level, in eV", "methods_and_checks": ["Plane-wave PAW DFT in VASP 6.6.1, as the difference of total energies with and without a core hole, corrected on a surface for the hole's periodic images. Each functional takes the same structure, which r²SCAN+rVV10 in our DFT code relaxed, mostly from a learned potential's proposal. Each element's binding energies are tied to one measured line, so the functionals' agreement on their size shows little, and it's their changes between members that test them. The runs have a frozen core, and on our test molecules r²SCAN's 2p shifts of Al, Si, P and S were on average 6 to 7% larger than all-electron PySCF's, by up to 0.6 eV, and some metals' were off by as large a share or more. A small shift whose initial- and final-state parts nearly cancel can be off by a larger one. A member with unlike atoms of an element gives the sort that its note names. Unless the quantity names an element, that atom can be of another element from one member to the next, as the one that binds comes first. Outside metals each face has its own zero, its vacuum level, so a change of binding energy between faces includes that of their potentials, and spectra wouldn't show it as it stands. Members can differ in their site and coverage, and their own records have the known errors."], "members": [{"member": "bare Si(100), with buckled dimers (p(2×2))", "note": "2p3/2 of Cl in TaCl5, bonded to Ta, and to Si of the surface; its own record has a doubt; its sort is unchecked against measurements", "r²SCAN": 204.46, "HSE06": 204.48, "PBEsol": 204.36}, {"member": "bare Si₀.₅Ge₀.₅(100), with buckled dimers (p(2×2))", "note": "2p3/2 of Cl in TaCl5, bonded to Ta, and to Si of the surface; its own record has a doubt; its sort is unchecked against measurements", "r²SCAN": 204.26, "HSE06": 204.21, "PBEsol": 204.18}, {"member": "bare Ge(100), with buckled dimers (p(2×2))", "note": "2p3/2 of Cl in TaCl5, bonded to Ta, and to Ge of the surface; its sort is unchecked against measurements", "r²SCAN": 203.66, "HSE06": 203.65, "PBEsol": 203.62}], "agreement": {"margin": 0.1, "all methods": {"on_each_member's_sign": {"agree": 3, "disagree": 0}, "on_each_pair's_order": {"agree": 3, "disagree": 0}}, "HSE06 against r²SCAN": {"on_each_member's_sign": {"agree": 3, "disagree": 0}, "on_each_pair's_order": {"agree": 3, "disagree": 0}, "mean_difference": -0.0133, "mean_absolute_difference_as_percent_of_the_mean_size": 0.0, "mean_absolute_difference_in_changes_between_members_as_percent_of_their_mean_size": 8.7}, "PBEsol against r²SCAN": {"on_each_member's_sign": {"agree": 3, "disagree": 0}, "on_each_pair's_order": {"agree": 3, "disagree": 0}, "mean_difference": -0.0733, "mean_absolute_difference_as_percent_of_the_mean_size": 0.0, "mean_absolute_difference_in_changes_between_members_as_percent_of_their_mean_size": 7.5}}}, {"quantity": "shift from free TaCl5's Cl bonded to Ta, in eV", "methods_and_checks": ["Plane-wave PAW DFT in VASP 6.6.1, as the difference of total energies with and without a core hole, corrected on a surface for the hole's periodic images. Each functional takes the same structure, which r²SCAN+rVV10 in our DFT code relaxed, mostly from a learned potential's proposal. Each element's binding energies are tied to one measured line, so the functionals' agreement on their size shows little, and it's their changes between members that test them. The runs have a frozen core, and on our test molecules r²SCAN's 2p shifts of Al, Si, P and S were on average 6 to 7% larger than all-electron PySCF's, by up to 0.6 eV, and some metals' were off by as large a share or more. A small shift whose initial- and final-state parts nearly cancel can be off by a larger one. A member with unlike atoms of an element gives the sort that its note names. Unless the quantity names an element, that atom can be of another element from one member to the next, as the one that binds comes first. Outside metals each face has its own zero, its vacuum level, so a change of binding energy between faces includes that of their potentials, and spectra wouldn't show it as it stands. Members can differ in their site and coverage, and their own records have the known errors."], "members": [{"member": "bare Si(100), with buckled dimers (p(2×2))", "note": "2p3/2 of Cl in TaCl5, bonded to Ta, and to Si of the surface; counted from free TaCl5's Cl bonded to Ta (the mean of 5 such atoms, at 205.97 eV in r²SCAN, which lie from 205.54 to 206.26); its own record has a doubt; its sort is unchecked against measurements", "r²SCAN": -1.51, "HSE06": -1.52, "PBEsol": -1.61}, {"member": "bare Si₀.₅Ge₀.₅(100), with buckled dimers (p(2×2))", "note": "2p3/2 of Cl in TaCl5, bonded to Ta, and to Si of the surface; counted from free TaCl5's Cl bonded to Ta (the mean of 5 such atoms, at 205.97 eV in r²SCAN, which lie from 205.54 to 206.26); its own record has a doubt; its sort is unchecked against measurements", "r²SCAN": -1.71, "HSE06": -1.79, "PBEsol": -1.79}, {"member": "bare Ge(100), with buckled dimers (p(2×2))", "note": "2p3/2 of Cl in TaCl5, bonded to Ta, and to Ge of the surface; counted from free TaCl5's Cl bonded to Ta (the mean of 5 such atoms, at 205.97 eV in r²SCAN, which lie from 205.54 to 206.26); its sort is unchecked against measurements", "r²SCAN": -2.3, "HSE06": -2.35, "PBEsol": -2.34}], "agreement": {"margin": 0.1, "all methods": {"on_each_member's_sign": {"agree": 3, "disagree": 0}, "on_each_pair's_order": {"agree": 3, "disagree": 0}}, "HSE06 against r²SCAN": {"on_each_member's_sign": {"agree": 3, "disagree": 0}, "on_each_pair's_order": {"agree": 3, "disagree": 0}, "mean_difference": -0.0467, "mean_absolute_difference_as_percent_of_the_mean_size": 2.5, "mean_absolute_difference_in_changes_between_members_as_percent_of_their_mean_size": 8.9}, "PBEsol against r²SCAN": {"on_each_member's_sign": {"agree": 3, "disagree": 0}, "on_each_pair's_order": {"agree": 3, "disagree": 0}, "mean_difference": -0.0733, "mean_absolute_difference_as_percent_of_the_mean_size": 4.0, "mean_absolute_difference_in_changes_between_members_as_percent_of_their_mean_size": 7.6}}}, {"quantity": "shift from the substrate's own line, of a surface atom that the species has changed, in eV", "methods_and_checks": ["Plane-wave PAW DFT in VASP 6.6.1, as the difference of total energies with and without a core hole, corrected on a surface for the hole's periodic images. Each functional takes the same structure, which r²SCAN+rVV10 in our DFT code relaxed, mostly from a learned potential's proposal. Each element's binding energies are tied to one measured line, so the functionals' agreement on their size shows little, and it's their changes between members that test them. The runs have a frozen core, and on our test molecules r²SCAN's 2p shifts of Al, Si, P and S were on average 6 to 7% larger than all-electron PySCF's, by up to 0.6 eV, and some metals' were off by as large a share or more. A small shift whose initial- and final-state parts nearly cancel can be off by a larger one. A member with unlike atoms of an element gives the sort that its note names. Unless the quantity names an element, that atom can be of another element from one member to the next, as the one that binds comes first. Outside metals each face has its own zero, its vacuum level, so a change of binding energy between faces includes that of their potentials, and spectra wouldn't show it as it stands. Members can differ in their site and coverage, and their own records have the known errors."], "members": [{"member": "bare Si(100), with buckled dimers (p(2×2))", "note": "2p3/2 of surface Si bonded to 3 Si, and to Cl of the species; its own record has a doubt; its sort is unchecked against measurements", "r²SCAN": 0.8, "HSE06": 0.87, "PBEsol": 0.71}, {"member": "bare Si₀.₅Ge₀.₅(100), with buckled dimers (p(2×2))", "note": "3d5/2 of surface Ge bonded to 3 Si, and to Ta of the species; its own record has a doubt; its sort is unchecked against measurements", "r²SCAN": -0.22, "HSE06": -0.17, "PBEsol": -0.22}, {"member": "bare Ge(100), with buckled dimers (p(2×2))", "note": "3d5/2 of surface Ge bonded to 3 Ge, and to Cl of the species; its sort is unchecked against measurements", "r²SCAN": 0.38, "HSE06": 0.45, "PBEsol": 0.3}], "agreement": {"margin": 0.1, "all methods": {"on_each_member's_sign": {"agree": 3, "disagree": 0}, "on_each_pair's_order": {"agree": 3, "disagree": 0}}, "HSE06 against r²SCAN": {"on_each_member's_sign": {"agree": 3, "disagree": 0}, "on_each_pair's_order": {"agree": 3, "disagree": 0}, "mean_difference": 0.0633, "mean_absolute_difference_as_percent_of_the_mean_size": 13.6, "mean_absolute_difference_in_changes_between_members_as_percent_of_their_mean_size": 2.0}, "PBEsol against r²SCAN": {"on_each_member's_sign": {"agree": 3, "disagree": 0}, "on_each_pair's_order": {"agree": 3, "disagree": 0}, "mean_difference": -0.0567, "mean_absolute_difference_as_percent_of_the_mean_size": 12.1, "mean_absolute_difference_in_changes_between_members_as_percent_of_their_mean_size": 8.8}}}]}